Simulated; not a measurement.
{"formula": "Sr(NO3)2", "space_group": "Pa-3", "property": "orbital make-up of the electronic states", "method": {"name": "r²SCAN, with Löwdin's projections of the states", "program": "our DFT code", "known_error": "In our tests on 61 crystals, our DFT code and VASP agreed within 0.05 eV on a centre and 1 point on a share nine times in ten, but another choice of orbitals often changes a share by 10 to 60% of itself, and typically moves a centre by 0.1 eV, or by 0.3 for an early metal's d and 0.7 for a metal's p."}, "notes": ["Our DFT code projects the states on free atoms' orbitals, made orthogonal by Löwdin's method, and our own script averages over energy, so counts and shares are approximate.", "A shell's centre is the mean energy of the middle 80% of its filled states, over all its element's atoms, and its marks are the means around their 10% and 90% points. Its count includes its share of the bonds, so a formally empty shell has one too.", "What a shell has below the lowest energy that is counted, as in the 2s bands of N, O and F, is left out, so its count can be short.", "Energies are from the valence-band top, and states are counted down to −12 eV. A shell may have gaps between its marks, so its centre is a mean and needn't be a level. Weight in a distant band can pull a mark far out, and the centre too.", "The shares of the highest filled and the lowest empty state are means over any states that are degenerate with them. Those within 0.3 eV can differ, since a flatter band nearby can outweigh that state.", "The rest of the states lies in shells that aren't named, such as most elements' outer s, or in no orbital, as between the atoms. Most metals' empty p shells aren't projected on, so their neighbours' counts and shares take in part of that weight.", "The empty d shell of Sr is projected on for the shares, and not for the counts.", "The d shell of Sr is wide enough to take in part of the neighbours' states, so its weight in the filled states can be too high.", "The remaining notes are on the crystal's structure and ground state.", "The gap in r²SCAN is typically 20 to 30% too narrow, by our tests."], "values": {"filled_shells": {"N 2p": {"electrons_per_atom": 1.8, "centre_eV": -7.35, "lower_mark_eV": -7.8, "upper_mark_eV": -6.9}, "O 2p": {"electrons_per_atom": 4.5, "centre_eV": -2.79, "lower_mark_eV": -7.8, "upper_mark_eV": -0.3}}, "shares_within_0.3_eV_of_the_valence_band_top_percent": {"O 2p": 97, "Sr 4d": 2, "the rest": 1}, "shares_within_0.3_eV_of_the_conduction_band_bottom_percent": {"O 2p": 55, "N 2p": 39, "Sr 4d": 3, "the rest": 3}, "shares_of_the_highest_filled_state_percent": {"O 2p": 99, "the rest": 1}, "shares_of_the_lowest_empty_state_percent": {"O 2p": 49, "N 2p": 41, "Sr 4d": 8, "the rest": 2}}, "structure": {"cell": {"a": 7.767}, "sites": [["Sr", "4a", 0, 0, 0], ["N", "8c", 0.3412, 0.3412, 0.3412], ["O", "24d", 0.0273, 0.7296, 0.7806]], "relaxed_in": "r²SCAN", "starting_structure": "a measured one from the Crystallography Open Database"}, "ground_state": {"method": "r²SCAN", "program": "our DFT code", "energy_above_hull_meV_per_atom": 0, "magnetic_order": "none"}, "run_times": {"this_property": ["Our DFT code, r²SCAN single point with density of states, 2 runs (36 atoms, 4×4×4 k-mesh, 7×7×7 k-mesh for the density of states): 21 to 24 s each on 16 vCPUs.", "Of these, the runs added for the analysis of the shells (methods run: r²SCAN) used 5.6 vCPU-minutes.", "Of these, the runs added for the analysis of the band edges (methods run: r²SCAN) used 6.4 vCPU-minutes.", "A calculation may also rest on runs that weren't added for it."]}}